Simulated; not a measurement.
{"formula": "CsKNaAs", "space_group": "P-3m1", "property": "band gap", "method": {"name": "HSE06, without phonons or spin–orbit coupling, but for the values that name the coupling", "program": "dft", "known_error": "In our tests on 27 semiconductors to which it gave under 1 eV, HSE06 missed the measured gap by 0.2 eV on average."}, "notes": ["In our tests on 16 gaps under 4 eV, HSE06 with the coupling was 0.2 eV narrower than measured on average, and it can be 1 eV narrower in an ionic crystal."], "values": {"band_gap_eV": 0.9, "gap_type": "direct", "valence_top_at": "Γ", "conduction_bottom_at": "Γ", "least_direct_gap_eV": 0.9, "band_gap_with_spin_orbit_eV": 0.83}, "structure": {"cell": {"a": 5.352, "c": 11.432}, "sites": [["Cs", "2d", "1/3", "2/3", 0.0994], ["K", "2d", "1/3", "2/3", 0.4212], ["Na", "2c", 0, 0, 0.2818], ["As", "2d", "1/3", "2/3", 0.7255]], "relaxed_in": "r²SCAN+rVV10", "starting_structure": "a calculated one from the Open Quantum Materials Database"}, "ground_state": {"method": "r²SCAN+rVV10", "program": "dft", "energy_above_hull_meV_per_atom": 0, "band_gap_eV": 0.68, "magnetic_order": "none"}, "notes_on_the_results": {"notes": ["The gap with spin–orbit coupling is HSE06's, less the 0.07 eV that the coupling takes from the gap in r²SCAN on this structure."]}, "run_times": {"this_property": ["HSE06 single point with band energies (8 atoms, 75 k-points, bands at 6 k-points): 27 s on 16 vCPUs (AMD EPYC).", "r²SCAN single point, 2 runs (8 atoms): 8 s (50 k-points) and 13 s (196 k-points) on 4 vCPUs (Intel Xeon).", "r²SCAN single point with band energies, 2 runs (8 atoms, 108 k-points): 7 s (bands at 4 k-points) and 10 s (bands at 81 k-points) on 4 vCPUs (AMD EPYC).", "r²SCAN+SOC single point with band energies (8 atoms, 75 k-points, with a search for the band edges over many further k-points): 8 s on 16 vCPUs (AMD EPYC).", "Together these used 12 vCPU-minutes.", "Of these, the runs added for a study of the band edges with spin–orbit coupling (methods run: r²SCAN, r²SCAN+SOC) used 4.7 vCPU-minutes.", "A calculation may also rest on runs that weren't added for it."]}}